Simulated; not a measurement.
{"formula": "As2Te2S", "space_group": "P-1", "property": "orbital make-up of the electronic states", "method": {"name": "r²SCAN+rVV10, with Löwdin's projections of the states", "program": "our DFT code", "known_error": "In our tests on 61 crystals, our DFT code and VASP agreed within 0.05 eV on a centre and 1 point on a share nine times in ten, but another choice of orbitals often changes a share by 10 to 60% of itself, and typically moves a centre by 0.1 eV, or by 0.3 for an early metal's d and 0.7 for a metal's p."}, "notes": ["Our DFT code projects the states on free atoms' orbitals, made orthogonal by Löwdin's method, and our own script averages over energy, so counts and shares are approximate.", "A shell's centre is the mean energy of the middle 80% of its filled states, over all its element's atoms, and its marks are the means around their 10% and 90% points. Its count includes its share of the bonds, so a formally empty shell has one too.", "Energies are from the valence-band top, and states are counted down to −17 eV. A shell may have gaps between its marks, so its centre is a mean and needn't be a level. Weight in a distant band can pull a mark far out, and the centre too.", "The shares of the highest filled and the lowest empty state are means over any states that are degenerate with them. Those within 0.3 eV can differ, since a flatter band nearby can outweigh that state.", "The rest of the states lies in shells that aren't named, such as most elements' outer s, or in no orbital, as between the atoms.", "These states are calculated without spin–orbit coupling, which would split Te 5p."], "caution": "The crystal's structure or ground state is in some doubt; see the notes after the results.", "structure": {"cell": {"a": 6.094, "b": 6.685, "c": 7.64, "alpha": 80.08, "beta": 79.14, "gamma": 77.26}, "sites": [["As", "2i", 0.0673, 0.2429, 0.2349], ["As", "2i", 0.3547, 0.7342, 0.1245], ["Te", "2i", 0.2194, 0.2193, 0.8892], ["Te", "2i", 0.399, 0.3708, 0.3314], ["S", "2i", 0.2, 0.9068, 0.361]], "relaxed_in": "r²SCAN+rVV10", "starting_structure": "a calculated one from the Alexandria database"}, "values": {"filled_shells": {"As 4s": {"electrons_per_atom": 1.8, "centre_eV": -10.68, "lower_mark_eV": -14.7, "upper_mark_eV": -3.8}, "As 4p": {"electrons_per_atom": 3.0, "centre_eV": -4.06, "lower_mark_eV": null, "upper_mark_eV": -1.5}, "Te 5s": {"electrons_per_atom": 1.9, "centre_eV": -10.81, "lower_mark_eV": -13.0, "upper_mark_eV": -6.4}, "Te 5p": {"electrons_per_atom": 4.1, "centre_eV": -2.38, "lower_mark_eV": -6.1, "upper_mark_eV": -0.6}, "S 3p": {"electrons_per_atom": 4.4, "centre_eV": -3.27, "lower_mark_eV": -7.5, "upper_mark_eV": -1.0}}, "shares_within_0.3_eV_of_the_valence_band_top_percent": {"Te 5p": 66, "S 3p": 13, "As 4p": 13, "As 4s": 6, "Te 5s": 1, "the rest": 2}, "shares_within_0.3_eV_of_the_conduction_band_bottom_percent": {"As 4p": 47, "Te 5p": 34, "S 3p": 7, "Te 5s": 4, "As 4s": 4, "the rest": 5}, "shares_of_the_highest_filled_state_percent": {"Te 5p": 71, "As 4p": 11, "As 4s": 10, "S 3p": 7, "Te 5s": 1, "the rest": 1}, "shares_of_the_lowest_empty_state_percent": {"As 4p": 50, "Te 5p": 31, "S 3p": 7, "Te 5s": 4, "As 4s": 3, "the rest": 5}}, "ground_state": {"method": "r²SCAN+rVV10", "program": "our DFT code", "energy_above_hull_meV_per_atom": 59, "magnetic_order": "none"}, "notes_on_the_results": {"notes": ["Part of As 4p lies far down, among the s bands, which pull its lower mark down to −10.1 eV, so that isn't given as a value.", "The remaining notes are on the crystal's structure and ground state.", "The crystal's relaxation moved far from the starting structure.", "Another structure of this formula, one built by analogy with a form of Bi₂Te₂S, in space group R-3m, whose strongest bonds, judged by their lengths, form layers, lies 28 meV per atom below the crystal.", "In r²SCAN+rVV10, a gap as narrow as this crystal's is often half the real one, or less."]}, "run_times": {"this_property": ["Our DFT code, r²SCAN+rVV10 single point with density of states (10 atoms, 100 k-points, 720-point k-mesh for the density of states): 40 s on 16 vCPUs (AMD EPYC)."]}}